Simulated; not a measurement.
{"formula": "Cu2PdAlSe4", "space_group": "I-42m", "property": "electric field gradients and quadrupole couplings", "method": {"name": "r²SCAN", "program": "dft", "known_error": "In our tests on 74 crystals, 83 quadrupole couplings of various elements lay typically 10% from the measured ones, and within 25% four times in five, though small ones can be far off."}, "notes": ["The gradients are for atoms at rest. Vzz is the tensor's principal value of largest size. A coupling is the size of eQVzz/h, for the isotope's tabulated quadrupole moment Q (Stone, IAEA, INDC(NDS)-0833, 2021)."], "caution": "Some of these results are doubtful; see the notes after them.", "structure": {"cell": {"a": 5.605, "c": 10.981}, "sites": [["Cu", "4d", 0, 0.5, 0.25], ["Pd", "2a", 0, 0, 0], ["Al", "2b", 0, 0, 0.5], ["Se", "8i", 0.2437, 0.2437, 0.3703]], "relaxed_in": "r²SCAN", "starting_structure": "a calculated one from the Alexandria database"}, "values": {"sites": {"Cu": {"Vzz_1e21_V_per_m2": -0.53, "asymmetry": 0.0, "Vzz_axis": "along c", "isotope": "63Cu", "quadrupole_coupling_size_MHz": 2.82, "highest_NQR_line_MHz": 1.41}, "Pd": {"Vzz_1e21_V_per_m2": null}, "Al": {"Vzz_1e21_V_per_m2": -0.54, "asymmetry": 0.0, "isotope": "27Al", "quadrupole_coupling_size_MHz": 1.91, "highest_NQR_line_MHz": 0.572}, "Se": {"Vzz_1e21_V_per_m2": 6.74, "asymmetry": 0.98}}}, "ground_state": {"method": "r²SCAN", "program": "dft", "energy_above_hull_meV_per_atom": 109, "magnetic_order": "none"}, "notes_on_the_results": {"notes": ["In 10²¹ V/m², Vzz comes out as −1.23 (asymmetry 0.00) at Pd. That isn't given as a value, since it's what is left of large parts that cancel, on which our codes have disagreed.", "By Löwdin's projections, Cu's d orbitals hold 9.69 electrons, and dxy + dx²−y² − (dxz + dyz)/2 − dz² is −0.02, with z along the axis of Vzz. These counts move charge from anions to cations, so they compare only between sites with like neighbours, and to about 0.03 electron. A positive imbalance makes Vzz more positive, but uneven p orbitals, which aren't counted, often outweigh it.", "At Al and Se, a coarser mesh of k-points may change the gradient by up to a quarter, or by 0.04 × 10²¹ V/m² where it is small.", "Where the asymmetry is near 1, Vzz's sign and axis say little."]}, "run_times": {"this_property": ["r²SCAN single point with electric field gradients (8 atoms, 2,304 k-points): 20 s on 16 vCPUs (AMD EPYC).", "r²SCAN single point with electric field gradients (8 atoms, 1,024 k-points): 53 s on 4 vCPUs (Intel Xeon).", "r²SCAN single point (8 atoms, 600 k-points): 81 s on 4 vCPUs (Intel Xeon).", "Together these used 14 vCPU-minutes."]}}